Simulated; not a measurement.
{"formula": "La2NiAlO6", "space_group": "C2/m", "property": "lattice thermal conductivity", "of": {"temperature_K": 300}, "method": {"name": "the phonons' Boltzmann equation by relaxation times, with three-phonon and isotope scattering but none by spins, and wave-like tunnelling between branches, on forces from r²SCAN+U", "program": "The DFT code and phono3py 4.13, with our own scripts for the force constants", "known_error": "In our tests near 300 K, some in PBEsol, crystals that were too anharmonic for this method or had imaginary modes came out at 0.3 to 4 times the measured value."}, "notes": ["The crystal is taken as perfectly ordered, and any mixing of its elements on one kind of site, as in a solid solution, would usually lower the conductivity, and greatly if their masses differ widely.", "The forces are those of the ferromagnetic state that was calculated, at 0 K. Heat that the spins carry is left out, and so is their scattering of phonons. That scattering would lower the lattice's part, above all where the spins are disordered. In our test at 300 K, MnF₂, MnO and MnTe, and NiO and Fe₂O₃ with a U, came out at 0.7 to 1.4 times their measured conductivities, but Cr₂O₃ at 3.4 times.", "An element's sites are numbered in the order in which the structure lists them.", "Wavevectors q are in the reciprocal axes of the conventional cell.", "The remaining notes are on the crystal's structure and ground state.", "In our tests on oxides, the gap in r²SCAN with a U missed measured ones by 0.5 eV on average, and was about as often too wide as too narrow.", "r²SCAN+U can choose the wrong magnetic order, or give one to a crystal that really has none."], "caution": "Some of these results are doubtful; see the notes after them.", "structure": {"cell": {"a": 9.422, "b": 5.333, "c": 5.379, "beta": 123.86}, "sites": [["La", "4i", 0.2518, 0, 0.7556], ["Ni", "2a", 0, 0, 0], ["Al", "2d", 0, 0.5, 0.5], ["O", "4i", 0.2647, 0, 0.3198], ["O", "8j", 0.0309, 0.2493, 0.7825]], "relaxed_in": "r²SCAN+U (U = 2.4 eV on Ni)", "starting_structure": "a calculated one from the Alexandria database"}, "values": {"conductivity_W_per_m_K": null}, "ground_state": {"method": "r²SCAN+U", "program": "dft", "energy_above_hull_meV_per_atom": 41, "magnetic_order": "ferromagnetic"}, "notes_on_the_results": {"notes": ["The conductivity isn't settled, since the fitted force constants give imaginary phonons, among them a long sound wave of 6i cm⁻¹ at q = (1/5, 0, 0) (in the Brillouin zone of C2/m), moving the atoms mostly along b, with 55% of its kinetic energy on La and 34% on O (30% on O2), which may be the fit's error or a real instability.", "With the imaginary modes simply left out, phono3py gives 4.5 W/(m K) at 300 K, as a mean over directions, with principal values from 3.3 to 5.2. That is by relaxation times and tunnelling, and without four-phonon scattering. It may be far off, and counts as no value. In our test in DFT, five real crystals with modes of up to 110i cm⁻¹ came out at 0.3 to 1.9 times their measured conductivities.", "A separate calculation of its harmonic spectrum, by frozen waves, found no imaginary mode at its own wavevectors.", "The remaining notes are on the crystal's structure and ground state.", "The crystal's relaxation began in space group P2_1/c with 20 atoms in the primitive cell, and ended within 0.03 Å of the higher symmetry of space group C2/m."]}, "run_times": {"this_property": ["Drawing of randomly displaced supercells: 2 s on 4 vCPUs (AMD EPYC).", "r²SCAN+U single point, 74 runs (spin-polarised): from 33 s (60 atoms, 12 k-points) to 5.3 min (100 atoms, 18 k-points) on 16 vCPUs, summing to 1.8 h.", "PBEsol+U single point, 5 runs (spin-polarised): from 18 s (20 atoms, 36 k-points) to 39 s (10 atoms, 7×7×7 k-mesh) on 4 vCPUs (Intel Xeon), summing to 2.1 min.", "PBEsol+U single point, 2 runs (20 atoms, spin-polarised): 15 s (192 k-points) and 21 s (200 k-points) on 16 vCPUs.", "PBEsol+U search for the lowest filling of the orbitals, 2 runs (20 atoms, 12 k-points, spin-polarised, light settings): 17 to 36 s each on 4 vCPUs (Intel Xeon).", "PBEsol+U relaxation (20 atoms, 90 k-points, spin-polarised, 8 steps): 21 s on 16 vCPUs (Intel Xeon).", "PBEsol+U single point with band energies (10 atoms, 7×7×7 k-mesh, bands at 286 k-points, spin-polarised): 13 s on 16 vCPUs (Intel Xeon).", "PBEsol+U single point with band energies, 2 runs (10 atoms, 7×7×7 k-mesh, spin-polarised): 32 s (bands at 37 k-points) and 42 s (bands at 30 k-points) on 4 vCPUs (Intel Xeon).", "PBEsol+U DFPT permittivity and Born charges with their ground state (10 atoms, 7×7×7 k-mesh, further k-points of its own for the field's response, spin-polarised): 1.8 min on 16 vCPUs (Intel Xeon).", "phono3py, harmonic phonons, after a fit of force constants to given forces (10 atoms, 810 q-points): 49 s on 16 vCPUs (AMD EPYC).", "phono3py, phonon Boltzmann transport by relaxation times with three-phonon scattering, after a fit of force constants to given forces (10 atoms, 810 q-points): 2.6 min on 16 vCPUs (AMD EPYC).", "Together these used 30 vCPU-hours."]}}